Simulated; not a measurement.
{"formula": "LaYFe2Si4", "space_group": "Pm", "property": "electric field gradients and quadrupole couplings", "method": {"name": "r²SCAN", "program": "dft", "known_error": "In our tests on 74 crystals, none a known magnet or with a U, 83 quadrupole couplings lay typically 10% from the measured ones, but small ones can be far off, and in four salts with nearly degenerate d orbitals Fe's Mössbauer splittings were mostly 1.6 to 3 times too large."}, "notes": ["The gradients are for atoms at rest. Vzz is the tensor's principal value of largest size. A coupling is the size of eQVzz/h, for the isotope's tabulated quadrupole moment Q (Stone, IAEA, INDC(NDS)-0833, 2021). A site's number counts its element's sites in the structure's order.", "The gradients are those of the magnetic state, whose order, uneven filling of the orbitals or slight distortion can give a site a gradient or an asymmetry that the structure's symmetry forbids. Where it makes a site's atoms differ, the largest is given. An NQR line leaves out the hyperfine field of that order, which would split it.", "The remaining notes are on the crystal's structure and ground state.", "r²SCAN puts the magnetic metals Cr, Fe and Co too low in energy beside many of their compounds, so one that has been made can seem unstable, most of all where that element is among its competing phases.", "r²SCAN can give a metal moments that are too large, or that the real one lacks, and can choose the wrong order."], "caution": "Some of these results are doubtful; see the notes after them.", "structure": {"cell": {"a": 4.348, "b": 4.032, "c": 8.179, "beta": 103.8}, "sites": [["La", "1a", 0, 0, 0], ["Y", "1b", 0.2153, 0.5, 0.4158], ["Fe", "1a", 0.7187, 0, 0.5887], ["Fe", "1b", 0.4843, 0.5, 0.8169], ["Si", "1a", 0.2789, 0, 0.6953], ["Si", "1a", 0.6506, 0, 0.3046], ["Si", "1b", 0.566, 0.5, 0.1175], ["Si", "1b", 0.9221, 0.5, 0.7032]], "relaxed_in": "r²SCAN", "starting_structure": "a calculated one from the Open Quantum Materials Database"}, "values": {"sites": {"La": {"Vzz_1e21_V_per_m2": 2.68, "asymmetry": 0.74, "Vzz_axis": "at 59° to its shortest bond (to Si)", "isotope": "139La", "quadrupole_coupling_size_MHz": 13.3, "highest_NQR_line_MHz": 2.69}, "Y": {"Vzz_1e21_V_per_m2": 2.19, "asymmetry": 0.51}, "Fe1": {"Vzz_1e21_V_per_m2": 3.04, "asymmetry": 0.61}, "Fe2": {"Vzz_1e21_V_per_m2": 2.54, "asymmetry": 0.86}, "Si1": {"Vzz_1e21_V_per_m2": -1.07, "asymmetry": 0.8}, "Si2": {"Vzz_1e21_V_per_m2": 2.97, "asymmetry": 0.83}, "Si3": {"Vzz_1e21_V_per_m2": 2.52, "asymmetry": 0.89}, "Si4": {"Vzz_1e21_V_per_m2": -0.61, "asymmetry": 0.57}}}, "ground_state": {"method": "r²SCAN", "program": "dft", "energy_above_hull_meV_per_atom": 37, "magnetic_order": "antiferromagnetic"}, "notes_on_the_results": {"notes": ["At Y, Fe1, Fe2, Si1, Si2, Si3 and Si4, a coarser mesh of k-points may change the gradient by up to a quarter, or by 0.04 × 10²¹ V/m² where it is small.", "Where the asymmetry is near 1, Vzz's sign and axis say little.", "The remaining notes are on the crystal's structure and ground state.", "In its magnetic order, a distortion strains the crystal by up to 0.3% and shifts atoms by up to 0.04 Å, which is averaged out in the structure that is given."]}, "run_times": {"this_property": ["r²SCAN single point with electric field gradients, 2 runs (16 atoms, spin-polarised): 3.6 min (350 k-points) and 6.8 min (720 k-points) on 16 vCPUs (AMD EPYC)."]}}